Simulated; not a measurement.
{"material": "amorphous As₃₈Se₆₂", "family": "infrared chalcogenide glasses", "design": {"base": "As", "second": "Se", "second_percent": 62, "third": null, "third_percent": 0, "fourth": null, "fourth_percent": 0}, "nominal_atomic_percent": {"As": 38.0, "Se": 62.0}, "method": "One cell of this glass, which learned potentials quenched from the melt and DFT then relaxed. One cell's values scatter about the glass's. The melts were cooled under a load, which was chosen to bring six trial glasses near their measured densities. So fast a quench leaves more disorder than a real glass has, and the composition may really crystallise or unmix. VASP then calculated the cells in r²SCAN+rVV10 at one k-point, without spin. A cell counts as relaxed if no force is over 0.15 eV/Å. A learned potential proposes how the ions follow a strain or a field, and directions in which it slides are pinned. That can leave one cell's modulus a fifth too high. The moduli are Voigt's averages, an upper bound. Neighbours are counted within 0.4 Å of the sum of their covalent radii but not across four-membered rings, and their means are over the atoms. The mean bond length averages each kind of bond's median. The formation energy is from the elements' crystals and molecules, whose runs had their own cutoff and k-meshes, with no correction. The electrons' responses are plain r²SCAN's. The spectrum is of independent electrons on a finer mesh, with the empty bands raised by HSE06's shift. Tauc's line is fitted where α is 100,000 to 400,000 per cm. The index is at 1550 nm, from that spectrum alone. The index leaves out the defects' absorption, below the Tauc gap or under 0.25 eV in r²SCAN. A nearly gapless cell's index can be a fifth from the others'.", "check_against_measurements": {"summary": "Against measurements on chalcogenide films and glasses, this method's mean error, and its root-mean-square error in a change, were: density 3% low and 4% (32 cases, and 1 with no value); Young's modulus 14% low and 20% (32 cases); index 7% high and 11% (18 cases); dielectric constant κ 4% high and 24% (8 cases, and 2 with no value); Tauc gap 22% low and 29% (27 cases). Over amorphous materials of all sorts, they were 1% high and 2% for 50 bond lengths, and 1% high and 13% for 53 coordination numbers. Between like materials the Tauc gap did no better than predicting no change. There were too few cases to judge dielectric constant κ. No formation energy or thermal conductivity was compared.", "properties": {"density": {"bar": "met", "least_change_taken_as_resolved": "10%"}, "Young's modulus": {"bar": "missed, with an error in a change of 20%, against a bar of 13% and 44% for predicting no change", "least_change_taken_as_resolved": "22%"}, "refractive index": {"bar": "missed, with an error in a change of 11%, against a bar of 3.5% and 22% for predicting no change", "least_change_taken_as_resolved": "13%"}, "mean bond length": {"bar": "missed, with an error in a change of 2.7% among films, against a bar of 2% and 22% for predicting no change", "least_change_taken_as_resolved": "4%"}, "mean coordination number": {"bar": "missed, with an error in a change of 13% (15% among films), against a bar of 10% and 69% for predicting no change", "least_change_taken_as_resolved": "17%"}}, "failed": {"Tauc gap, between like materials": "an error in a change of 29%, against a bar of 9% and 24% for predicting no change"}}, "atoms_in_the_cell": {"As": 38, "Se": 62}, "density_g_per_cm3": 4.416, "youngs_modulus_gpa": 12.693, "mean_coordination": 2.38, "mean_bond_length_angstrom": 2.423, "formation_energy_ev_per_atom": -0.034, "bulk_modulus_gpa": 11.909, "shear_modulus_gpa": 4.799, "failures": [], "structure_from_the_learned_potential": {"cubic_cell_side_angstrom": 14.272, "positions_angstrom": {"As": [[12.218, 8.138, 13.231], [9.485, 3.703, 8.017], [5.147, 11.741, 0.651], [13.736, 6.481, 7.223], [0.747, 13.466, 4.075], [10.648, 10.109, 1.952], [9.043, 6.096, 12.997], [11.73, 11.928, 12.048], [5.88, 7.009, 12.839], [2.628, 11.004, 9.946], [2.801, 5.839, 6.748], [13.047, 2.147, 9.039], [0.412, 6.412, 3.767], [1.948, 13.9, 8.69], [4.809, 3.806, 1.785], [4.324, 11.732, 5.226], [8.744, 13.474, 13.61], [3.268, 5.836, 14.066], [7.465, 10.584, 3.881], [11.489, 7.695, 9.842], [4.601, 8.506, 4.15], [10.376, 4.678, 2.131], [3.763, 0.553, 0.003], [0.701, 3.955, 12.609], [12.409, 9.202, 4.579], [9.688, 12.178, 5.524], [10.543, 0.117, 2.949], [12.192, 1.498, 12.187], [10.959, 11.095, 8.806], [3.137, 2.684, 9.913], [13.508, 2.03, 1.95], [2.577, 9.138, 0.28], [3.601, 6.125, 10.178], [4.45, 13.831, 8.44], [0.382, 1.358, 5.328], [6.157, 4.139, 4.848], [7.873, 14.205, 10.532], [8.331, 6.527, 6.763]], "Se": [[9.235, 0.188, 4.959], [6.963, 4.832, 12.869], [12.458, 9.303, 8.31], [0.341, 1.59, 12.621], [12.437, 4.672, 13.473], [11.823, 5.729, 8.479], [4.482, 9.999, 13.356], [11.911, 1.918, 3.748], [6.336, 8.981, 2.514], [11.881, 3.448, 10.787], [6.049, 6.339, 5.798], [14.01, 11.34, 12.597], [1.611, 11.679, 7.834], [2.928, 7.592, 8.384], [3.095, 14.132, 3.86], [13.614, 9.785, 0.036], [3.049, 10.401, 3.674], [0.874, 2.837, 3.501], [2.071, 7.552, 12.792], [12.668, 5.073, 1.535], [0.879, 4.557, 7.519], [7.982, 5.636, 8.906], [4.841, 1.037, 10.315], [1.727, 7.588, 5.418], [6.934, 4.593, 2.587], [7.893, 1.875, 7.824], [4.884, 11.715, 9.451], [7.954, 12.034, 7.217], [14.194, 13.936, 1.909], [12.688, 5.985, 5.111], [3.86, 4.109, 3.999], [4.615, 4.323, 8.897], [13.988, 8.527, 2.865], [1.835, 13.025, 10.962], [3.24, 7.284, 1.751], [10.211, 2.898, 0.486], [11.688, 2.209, 7.176], [3.281, 3.355, 12.188], [8.85, 1.385, 1.739], [5.394, 1.48, 1.556], [8.567, 12.118, 11.533], [9.296, 4.534, 5.759], [12.378, 0.065, 10.217], [10.683, 9.737, 12.267], [5.457, 9.67, 6.081], [9.332, 6.581, 1.051], [10.249, 8.5, 3.749], [6.114, 12.584, 3.838], [11.136, 13.002, 14.122], [8.689, 11.514, 1.988], [3.003, 12.796, 1.199], [12.168, 11.338, 3.401], [2.724, 1.059, 5.944], [13.446, 7.53, 11.247], [9.541, 0.527, 8.88], [5.378, 13.422, 13.156], [7.938, 8.261, 12.82], [11.675, 12.408, 6.93], [5.501, 7.521, 10.532], [1.493, 4.387, 0.582], [8.936, 10.048, 7.943], [8.737, 1.258, 12.343]]}}, "structure_relaxed_by_dft": {"cubic_cell_side_angstrom": 14.28, "positions_angstrom": {"As": [[12.749, 9.011, 13.033], [9.564, 4.212, 8.348], [4.446, 11.373, 0.936], [14.226, 6.675, 7.488], [0.66, 13.663, 4.282], [10.812, 9.897, 1.919], [9.153, 6.846, 13.542], [10.949, 12.287, 11.91], [5.897, 6.829, 12.915], [2.983, 10.24, 10.016], [3.133, 5.654, 6.475], [13.055, 2.688, 8.943], [0.413, 6.466, 3.853], [2.27, 13.213, 8.916], [4.191, 3.037, 2.557], [4.451, 11.571, 5.03], [8.352, 13.659, 13.984], [3.159, 5.381, 13.966], [7.479, 10.338, 3.593], [11.683, 7.686, 10.041], [4.61, 8.314, 3.918], [10.581, 5.067, 2.229], [3.347, 0.314, 14.234], [0.028, 3.722, 12.772], [12.729, 9.628, 4.57], [9.51, 12.345, 5.352], [10.51, 0.635, 3.041], [12.124, 0.96, 11.674], [10.747, 10.971, 8.654], [3.653, 2.401, 9.685], [13.642, 2.542, 2.52], [1.879, 8.54, 0.013], [3.898, 5.926, 9.929], [4.814, 13.155, 8.61], [0.51, 1.379, 5.81], [7.054, 4.427, 3.819], [7.672, 14.028, 10.67], [8.512, 6.66, 6.3]], "Se": [[9.073, 0.398, 4.947], [7.689, 5.177, 12.638], [11.493, 8.789, 7.915], [13.602, 1.54, 13.498], [12.282, 5.15, 13.23], [12.504, 5.713, 8.944], [3.7, 9.815, 13.385], [11.833, 2.34, 4.114], [6.227, 8.831, 2.208], [11.65, 3.205, 10.827], [6.304, 6.182, 5.356], [13.356, 12.238, 11.686], [1.988, 11.043, 7.93], [3.864, 7.384, 8.013], [3.033, 14.157, 3.972], [13.904, 11.031, 13.622], [3.041, 10.272, 3.552], [0.972, 3.113, 4.186], [1.832, 6.827, 12.534], [12.473, 6.109, 1.09], [1.313, 4.68, 7.758], [8.122, 6.166, 8.635], [5.21, 0.312, 10.563], [1.929, 7.501, 5.439], [5.737, 4.795, 1.838], [7.995, 2.35, 8.783], [5.279, 11.001, 9.481], [7.766, 12.309, 7.034], [14.102, 0.167, 2.2], [12.901, 6.209, 5.523], [5.51, 2.692, 4.56], [5.138, 4.106, 8.829], [14.13, 8.597, 2.866], [2.281, 12.231, 11.131], [3.0, 7.006, 1.531], [10.357, 3.292, 0.574], [11.36, 1.897, 7.339], [2.993, 3.037, 11.739], [8.842, 1.981, 1.845], [5.153, 1.31, 1.173], [7.787, 12.104, 12.152], [9.533, 4.483, 5.945], [13.735, 0.58, 9.902], [10.608, 9.91, 12.361], [5.545, 9.501, 5.813], [8.812, 6.622, 1.678], [10.561, 8.666, 3.999], [6.171, 12.382, 3.475], [10.779, 13.171, 14.133], [8.779, 11.178, 1.718], [2.497, 12.77, 1.414], [12.305, 11.475, 3.066], [2.816, 0.842, 6.26], [13.725, 8.698, 10.829], [9.797, 0.745, 8.627], [5.032, 13.042, 13.453], [7.515, 8.591, 13.2], [11.469, 12.39, 6.862], [5.59, 7.478, 10.645], [1.345, 3.932, 0.496], [8.582, 10.276, 7.816], [8.321, 1.252, 12.401]]}}, "run_times": ["melt and quench on a learned NEP in LAMMPS, and an anneal on PET-MAD-S 1.6, 6 runs (100 atoms): 657 to 1,009 s each on 4 vCPUs (AMD EPYC, Intel Xeon).", "r²SCAN+rVV10 relaxation in VASP, 6 runs (100 atoms): 292 to 2,862 s each on 16 vCPUs (AMD EPYC, Intel Xeon).", "r²SCAN response to a field in VASP, 3 runs (100 atoms): 1,009 to 1,067 s each on 16 vCPUs (Intel Xeon).", "r²SCAN+rVV10 force constants in VASP, 3 runs (100 atoms): 443 to 638 s each on 16 vCPUs (AMD EPYC, Intel Xeon).", "r²SCAN+rVV10 elastic constants in VASP, 6 runs (100 atoms): 639 to 935 s each on 16 vCPUs (AMD EPYC, Intel Xeon).", "HSE06 levels in VASP, 4 runs (100 atoms): 150 to 204 s each on 16 vCPUs (Intel Xeon).", "r²SCAN optical spectrum in VASP, 4 runs (100 atoms): 371 to 1,327 s each on 16 vCPUs (AMD EPYC, Intel Xeon).", "r²SCAN response to a field in VASP, with no result: 55 s on 16 vCPUs (Intel Xeon)."]}